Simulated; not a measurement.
{"fragment": "CH3CH(CH3)OH", "formula": "C3H8O", "covered_by": "F*, 12 in the cell, or 10.7 a nm²", "face": "Mo(110)", "about": "Part of a network of reactions for the thermal atomic layer deposition of Mo on itself. The slab was cut from the crystal at rev-vdW-DF2's lattice (a = 3.149 Å), and is 6.7 Å thick, with its lowest 50% of atoms held. In rev-vdW-DF2's tests of this slab with Cl, CO and an adatom, a finer k-mesh than the energies' moved an energy of adsorption by up to 0.03 eV (1.5%), a wider cell (where the site was the same) by 0.02 eV (0.8%), and more held layers by 0.02 eV (0.9%), where the percentages are of those energies' mean size. ", "method": "Plane-wave PAW DFT in our DFT code. rev-vdW-DF2 made the structures and vibrations, from starts that learned potentials proposed, and r²SCAN+rVV10, optB88-vdW and RPBE are single points on those structures. optB88-vdW is close kin to rev-vdW-DF2, so their agreement shows little. RPBE has no dispersion, so it binds large fragments too weakly, to the slab and to each other. A star marks what is adsorbed. Energies are electronic, with no zero-point energy unless they say so. PET-MAD ran with D3 dispersion. The slab is Mo64, with its lowest 32 atoms held, in a cell of 1.12 nm² by 25 Å, with a dipole correction. Its k-mesh is 2×2 shifted for structures and 3×3 for energies, which are extrapolated from a Gaussian smearing of 0.2 eV. Each energy had a search for lower electronic states. rev-vdW-DF2's also tested for a magnet, and the other methods have spin only where it found one. In a bond or a structure the slab's atoms are marked (s) and the layer's (l), and z is from the slab's highest atom under the layer alone. Atoms count as bonded within 1.22 times the sum of their covalent radii plus 0.1 Å, and hollows of different stacking aren't told apart. Wavenumbers are with the slab held still, so by the reduced mass the stretch of a bond to one of its atoms is too low, by up to about half where that atom is much the lighter. The layer is held still too, so the stretch of a heavy atom's bond to one of its light atoms can be several times too low. The layer's copies are spectators, and whatever the equation names is added to them. Every structure has that same count, which stay whole on the slab but are arranged anew, and its energy is taken against the layer alone, as its own search arranged it, which needn't be the lowest way. What is added can squeeze the spectators into the rest of a small cell, which can cost more than on a wide face at this coverage. Only a metal atom that is added, bare or in a complex, may bond to spectators, and not if one of its ligands is their like. Any other bond to one counts as another species, and so as another step. Whether such a layer would form, or last at a process's temperature, isn't tested here.", "the_layer_alone_in_rev-vdW-DF2": {"copies_by_their_bonds": {"F to 3 Mo": 8, "F to 2 Mo": 4}}, "known_errors": ["Against 9 binding energies of H, O and small molecules on Ru, Rh and Ir, derived from measurements, the mean absolute error was 0.33 eV (29% of the mean size) in rev-vdW-DF2, 0.49 (43%) in r²SCAN+rVV10, 0.33 (29%) in optB88-vdW and 0.29 (25%) in RPBE. In rev-vdW-DF2, all of them were too strong. RPBE's error is mostly that of NH₃ and two alkanes, which it binds too weakly or not at all. In rev-vdW-DF2, 7 differences between them of over 0.2 eV (0.61 on average) were 25% off, and 100% had the right sign. So rev-vdW-DF2 missed our pass mark (0.2 eV and 25%, with differences under 50% off and 85% right in sign). Trends between faces are barely tested. No measured case had a halogen, a precursor or a large ligand, or was on Mo or a compound.", "That check is of clean faces. Among spectators only two values were checked, water's binding among O on Ru and CO's barrier to burning among O on Rh (with 0.44 of a layer, against the measured 0.5), and the mean absolute error was 0.18 eV (20% of the mean size) in rev-vdW-DF2, 0.33 (37%) in r²SCAN+rVV10, 0.18 (21%) in optB88-vdW and 0.27 (30%) in RPBE. These are too few for a pass.", "A lower arrangement may exist. A fragment that is no step's reactant has seldom had such a start.", "Of 161 random states and tops on covered faces, a search twice as long from another seed found one lower by over 0.1 eV for 29 (18%), by 1.12 eV at most, and only a higher one for 25. It found one for 1 of the 2 that had none.", "In 14 random cases with no spin in the narrower cells, VASP's r²SCAN+rVV10 gave the saddles' heights over their two ends within 0.008 eV of this program's on average (1.0% of their mean size), and 0.04 eV at worst."], "search": "The learned potential PET-MAD relaxed 72 starts, and then 32 changes to the lowest. Another learned potential relaxed the lowest again. DFT relaxed 5 of the proposed structures.", "reaction": "CH3CH(CH3)OH(g) → CH3CH(CH3)OH*", "its_energy_eV": {"covered": {"rev-vdW-DF2": -1.48, "r²SCAN+rVV10": -1.53, "optB88-vdW": -1.61, "RPBE": -0.57, "range": "1.04 eV, 80% of their mean size (0.13 eV without RPBE)", "signs": "agree"}, "clean": {"rev-vdW-DF2": -1.03, "r²SCAN+rVV10": -1.19, "optB88-vdW": -1.08, "RPBE": -0.13}}, "rise_from_the_clean_face_eV": {"rev-vdW-DF2": -0.46, "r²SCAN+rVV10": -0.34, "optB88-vdW": -0.53, "RPBE": -0.44, "range": "0.19 eV, 43% of their mean size (0.19 eV without RPBE)", "signs": "agree"}, "in_rev-vdW-DF2": {"bonded": "O to 2 Mo", "bonded_on_the_clean_face": "O to 2 Mo", "bonds_to_the_slab_Å": {"O11–Mo(s)": [2.32, 2.43]}, "own_bonds_Å": {"C1–C5": 1.51, "C5–C7": 1.51, "C5–O11": 1.52}, "bader_charge_e": 0.13, "bader_charges_e": {"C1": 0.03, "C5": 0.35, "C7": 0.02, "O11": -1.1}, "work_function_eV": {"the_layer_alone": 5.59, "with_it": 4.85}, "wavenumbers_cm-1": "55 76 87 143 170 217 234 293 389 432 504 656 711 873 913 922 1052 1132 1148 1281 1319 1357 1363 1380 1426 1434 1448 1457 2945 2953 3009 3012 3041 3058 3062 3311", "to_the_nearest_spectators_Å": ["H12–F(l) 1.73", "H10–F(l) 2.31", "H6–F(l) 2.36"], "structure_Å": "C1 0.00 0.00 3.88; H2 0.14 1.07 4.11; H3 0.84 -0.35 3.26; H4 0.02 -0.56 4.83; C5 -1.34 -0.24 3.22; H6 -1.43 -1.28 2.87; C7 -2.53 0.15 4.06; H8 -2.52 -0.45 4.98; H9 -2.47 1.21 4.36; H10 -3.47 -0.02 3.54; O11 -1.40 0.57 1.93; H12 -1.60 1.50 2.19; Mo(s) -0.14 0.38 -0.01; Mo(s) -2.75 0.39 -0.09; F(l) -2.37 2.96 1.68; F(l) -4.30 0.27 1.40; F(l) -0.69 -2.97 1.40"}, "run_times": ["a search for a fragment's layers with the learned potential PET-MAD (90 atoms): 5,253 s on 16 vCPUs (AMD EPYC).", "anneals by molecular dynamics, and relaxations with a learned potential, and not DFT (76 atoms): 202 s on one shared H100.", "relaxations with a learned potential, and not DFT, 2 runs (76 to 88 atoms): 2 to 3 s each on one shared H100.", "rev-vdW-DF2 relaxation of a slab in our DFT code, 10 runs (76 to 88 atoms): 44 to 1,068 s each on 16 vCPUs (AMD EPYC, Intel Xeon).", "rev-vdW-DF2 single point on a slab in our DFT code, with a search for lower electronic states, 4 runs (76 to 88 atoms): 30 to 431 s each on 16 vCPUs (AMD EPYC).", "a search for a fragment's poses with the learned potential PET-MAD (76 atoms): 435 s on 16 vCPUs (AMD EPYC).", "a search for a fragment's poses among spectators with the learned potential PET-MAD (88 atoms): 642 s on 16 vCPUs (Intel Xeon).", "r²SCAN+rVV10 single point on a slab in our DFT code, with a search for lower electronic states, 2 runs (76 to 88 atoms): 131 to 378 s each on 16 vCPUs (AMD EPYC, Intel Xeon).", "optB88-vdW single point on a slab in our DFT code, with a search for lower electronic states, 2 runs (76 to 88 atoms): 52 to 61 s each on 16 vCPUs (AMD EPYC).", "RPBE single point on a slab in our DFT code, with a search for lower electronic states, 2 runs (76 to 88 atoms): 38 to 64 s each on 16 vCPUs (AMD EPYC).", "rev-vdW-DF2 force constants of an adsorbate by finite differences in our DFT code, 2 runs (88 atoms): 1,411 to 2,182 s each on 16 vCPUs (Intel Xeon)."]}